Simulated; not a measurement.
{"fragment": "cyclo[CCHCHCHCH]", "formula": "C5H4", "face": "Mo(110)", "about": "Part of a network of reactions for the thermal atomic layer deposition of Mo on itself. The slab was cut from the crystal at rev-vdW-DF2's lattice (a = 3.149 Å), and is 6.7 Å thick, with its lowest 50% of atoms held. In rev-vdW-DF2's tests of this slab with Cl, CO and an adatom, a finer k-mesh than the energies' moved an energy of adsorption by up to 0.03 eV (1.5%), a wider cell (where the site was the same) by 0.02 eV (0.8%), and more held layers by 0.02 eV (0.9%), where the percentages are of those energies' mean size. ", "method": "Plane-wave PAW DFT. rev-vdW-DF2 made the structures and vibrations, from starts that learned potentials proposed, and r²SCAN+rVV10, optB88-vdW and RPBE are single points on those structures. optB88-vdW is close kin to rev-vdW-DF2, so their agreement shows little, and RPBE has no dispersion, so it binds large fragments too weakly. A star marks what is adsorbed. Each fragment is alone in its cell on a clean face, where a film that grows is crowded and rough. Energies are electronic, with no zero-point energy unless they say so. The slab is Mo64, with its lowest 32 atoms held, in a cell of 1.12 nm² by 22.5 Å, with a dipole correction. Its k-mesh is 2×2 shifted for structures and 3×3 for energies, which are extrapolated from a Gaussian smearing of 0.2 eV. Each energy had a search for lower electronic states. rev-vdW-DF2's also tested for a magnet, and the other methods have spin only where it found one. Free molecules and solids were relaxed in rev-vdW-DF2 too, in cells and meshes of their own, and each method has one cutoff for them and the slab. Atoms count as bonded within 1.22 times the sum of their covalent radii plus 0.1 Å, and hollows of different stacking aren't told apart. Wavenumbers are with the slab held still, so by the reduced mass the stretch of a bond to one of its atoms is too low, by up to about half where that atom is much the lighter.", "search": "The learned potential PET-MAD relaxed 112 starts, which were made by docking it at random sites. It then tried 96 changes to the lowest. Another learned potential relaxed 144 more starts. DFT relaxed 5 of the proposed structures.", "known_errors": ["Against 9 binding energies of H, O and small molecules on Ru, Rh and Ir, derived from measurements, the mean absolute error was 0.33 eV (29% of the mean size) in rev-vdW-DF2, 0.49 (43%) in r²SCAN+rVV10, 0.33 (29%) in optB88-vdW and 0.29 (25%) in RPBE. In rev-vdW-DF2, all of them were too strong. RPBE's error is mostly that of NH₃ and two alkanes, which it binds too weakly or not at all. In rev-vdW-DF2, 7 differences between them of over 0.2 eV (0.61 on average) were 25% off, and 100% had the right sign. So rev-vdW-DF2 missed our pass mark (0.2 eV and 25%, with differences under 50% off and 85% right in sign). Trends between faces are barely tested. No measured case had a halogen, a precursor or a large ligand, or was on Mo or a compound.", "A random 75 early fragments were searched again, about three times as hard and from another seed. In rev-vdW-DF2 that found a state over 0.1 eV lower (3% of a mean formation energy) in 6 of them, by at most 0.8 eV. The larger ones among them had had about 50 to 65 starts on PET-MAD, where later ones have 112."], "first_starts_that_became_something_else_on_PET-MAD": {"cyclo[CCCHCCH]* + 2 H*": 1}, "formation_energy_eV": {"reaction": "5 CH4(g) → cyclo[CCHCHCHCH]* + 8 H2(g)", "rev-vdW-DF2": 3.9, "r²SCAN+rVV10": 4.43, "optB88-vdW": 4.01, "RPBE": 5.64, "range": "1.74 eV, 39% of their mean size (0.53 eV without RPBE)", "signs": "agree"}, "in_rev-vdW-DF2": {"bonded": "C to 2 Mo (×3); C to 1 Mo (×2)", "bonds_to_the_slab_Å": {"C1–Mo(s)": [2.17, 2.35], "C2–Mo(s)": [2.31, 2.46], "C4–Mo(s)": [2.32], "C6–Mo(s)": [2.32], "C8–Mo(s)": [2.31, 2.46]}, "own_bonds_Å": {"C1–C2": 1.45, "C2–H3": 1.12, "C2–C4": 1.44, "C4–H5": 1.09, "C4–C6": 1.43, "C6–H7": 1.09, "C1–C8": 1.45, "C6–C8": 1.44, "C8–H9": 1.12}, "bader_charge_e": -0.98, "bader_charges_e": {"C1": -0.39, "C2": -0.25, "H3": 0.03, "C4": -0.14, "H5": 0.07, "C6": -0.14, "H7": 0.07, "C8": -0.25, "H9": 0.03}, "work_function_eV": {"clean": 4.84, "with_it": 4.32}, "d_band_centre_of_the_bonded_atoms_when_clean_eV": -0.21, "largest_move_of_a_slab_atom_Å": 0.35, "wavenumbers_cm-1": "92 142 187 306 323 369 562 604 778 787 803 828 864 873 980 1009 1033 1064 1088 1250 1262 1323 1347 2743 2752 3106 3118", "poses_and_their_eV_above_it_on_the_structures_mesh": [["C to 2 Mo (×3); C to 1 Mo (×2)", 0.0], ["C to 2 Mo (×3); C to 1 Mo (×2)", 0.23], ["C to 3 Mo; C to 2 Mo (×2); C to 1 Mo (×2)", 0.36], ["C to 3 Mo; C to 1 Mo (×3); C to 2 Mo", 0.38]], "structure_Å": "C1 0.00 0.00 1.77; C2 -0.46 1.34 2.07; H3 -1.53 1.66 2.16; C4 0.64 2.16 2.54; H5 0.56 3.18 2.92; C6 1.81 1.34 2.54; H7 2.79 1.62 2.93; C8 1.42 0.03 2.07; H9 2.08 -0.86 2.16; Mo(s) 1.07 1.53 0.35; Mo(s) -0.79 -1.11 0.09; Mo(s) -1.76 1.60 -0.01; Mo(s) 2.08 -1.11 -0.01"}, "run_times": ["a search for a fragment's poses with the learned potential PET-MAD (73 atoms): 288 s on 16 vCPUs (AMD EPYC).", "relaxations with a learned potential, and not DFT (73 atoms): 16 s on one shared H100.", "rev-vdW-DF2 relaxation of a slab, 6 runs (64 to 73 atoms): 29 to 145 s each on 16 vCPUs (AMD EPYC).", "rev-vdW-DF2 single point on a slab, with a search for lower electronic states, 3 runs (64 to 73 atoms): 19 to 371 s each on 16 vCPUs (AMD EPYC).", "r²SCAN+rVV10 single point on a slab, with a search for lower electronic states, 2 runs (64 to 73 atoms): 123 to 197 s each on 16 vCPUs (AMD EPYC).", "optB88-vdW single point on a slab, with a search for lower electronic states, 2 runs (64 to 73 atoms): 37 to 71 s each on 16 vCPUs (AMD EPYC).", "RPBE single point on a slab, with a search for lower electronic states, 2 runs (64 to 73 atoms): 32 to 50 s each on 16 vCPUs (AMD EPYC).", "rev-vdW-DF2 force constants of an adsorbate by finite differences in the DFT code, 2 runs (73 atoms): 487 to 609 s each on 16 vCPUs (AMD EPYC)."]}